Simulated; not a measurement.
{"formula": "Ni7Ir2Cu2", "space_group": "P-1", "property": "orbital make-up of the electronic states", "method": {"name": "r²SCAN, with Löwdin's projections of the states", "program": "our DFT code", "known_error": "In our tests on 61 crystals, our DFT code and VASP agreed within 0.05 eV on a centre and 1 point on a share nine times in ten, but another choice of orbitals often changes a share by 10 to 60% of itself, and typically moves a centre by 0.1 eV, or by 0.3 for an early metal's d and 0.7 for a metal's p."}, "notes": ["Our DFT code projects the states on free atoms' orbitals, made orthogonal by Löwdin's method, and our own script averages over energy, so counts and shares are approximate.", "A shell's centre is the mean energy of the middle 80% of its filled states, over all its element's atoms, and its marks are the means around their 10% and 90% points. Its count includes its share of the bonds, so a formally empty shell has one too.", "Energies are from the Fermi level, and states are counted down to −12 eV. A shell may have gaps between its marks, so its centre is a mean and needn't be a level. Weight in a distant band can pull a mark far out, and the centre too.", "Densities of states are of both spins, and are converged to about 5%, except beside narrow peaks and in dips. Those at the Fermi level are averaged over about 0.1 eV, so beside a steep edge they take in its tail.", "The rest of the states lies in shells that aren't named, such as most elements' outer s, or in no orbital, as between the atoms. Most metals' empty p shells aren't projected on, so their neighbours' counts and shares take in part of that weight.", "These states are calculated without spin–orbit coupling, which would split Ir 5d.", "The remaining notes are on the crystal's structure and ground state.", "r²SCAN can give a metal moments that are too large, or that the real one lacks, and can choose the wrong order."], "structure": {"cell": {"a": 4.381, "b": 5.643, "c": 5.698, "alpha": 107.73, "beta": 97.01, "gamma": 104.88}, "sites": [["Ni", "1a", 0, 0, 0], ["Ni", "2i", 0.1818, 0.735, 0.6427], ["Ni", "2i", 0.2739, 0.0862, 0.4567], ["Ni", "2i", 0.4617, 0.8245, 0.0952], ["Ir", "2i", 0.3636, 0.4504, 0.2729], ["Cu", "2i", 0.0831, 0.3564, 0.8143]], "relaxed_in": "r²SCAN", "starting_structure": "a calculated one from the Alexandria database"}, "values": {"filled_shells": {"Ni 3d": {"electrons_per_atom": 8.8, "centre_eV": -2.2, "lower_mark_eV": -4.3, "upper_mark_eV": -0.7}, "Ir 5d": {"electrons_per_atom": 8.1, "centre_eV": -3.57, "lower_mark_eV": -5.8, "upper_mark_eV": -0.6}, "Cu 3d": {"electrons_per_atom": 9.7, "centre_eV": -3.1, "lower_mark_eV": -4.8, "upper_mark_eV": -1.4}}, "states_at_the_fermi_level_per_eV_per_atom": 0.92, "mean_states_per_eV_per_atom_in_ranges_from_the_fermi_level": {"−1.5 to 0 eV": 1.65, "−0.3 to 0 eV": 0.96, "0 to 0.3 eV": 0.95, "0 to 1.5 eV": 0.63}, "shares_at_the_fermi_level_percent": {"Ni 3d": 67, "Ir 5d": 20, "Cu 3d": 5, "the rest": 9}, "states_at_the_fermi_level_per_eV_per_atom_of_its_element": {"Ni 3d": 0.96, "Ir 5d": 0.99, "Cu 3d": 0.25}}, "ground_state": {"method": "r²SCAN", "program": "our DFT code", "energy_above_hull_meV_per_atom": 52, "magnetic_order": "ferromagnetic"}, "notes_on_the_results": {"notes": ["Within 1.5 eV of the Fermi level the density of states, per eV and atom and averaged over about 0.1 eV, is highest (2.36) at −1.35 eV. Within 1.5 eV of the Fermi level it is lowest (0.31) at the upper end of that range."]}, "run_times": {"this_property": ["Our DFT code, r²SCAN single point with density of states (11 atoms, 441 k-points, 2,704-point k-mesh for the density of states, spin-polarised): 5.6 min on 16 vCPUs (Intel Xeon)."]}}